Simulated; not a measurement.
{"formula": "SrMoF6", "space_group": "R-3", "property": "surface energy and band edges", "of": {"face": "(0 0 0 1)", "terminations": ["3 F, with Mo at 1.18 Å beneath it as cut", "Sr, with 3 F at 1.45 Å beneath it as cut"]}, "method": {"name": "r²SCAN+U (U = 2.7 eV on Mo) on a slab, with HSE06 for the band edges that are marked so", "program": "dft", "known_error": "Magnets with a gap are untested, and on ten faces of other crystals ionisation energies were on average 0.8 eV too low in r²SCAN and 0.4 eV off in HSE06, and up to 1.7 and 1.1 too low. No slab in those tests had a U."}, "notes": ["Those differ slightly, which adds to the error of any difference between the runs, and can by itself fail a check.", "The slab was started in the crystal's magnetic order, and no other was tried at the face.", "The band edges are the crystal's own, and leave out the face's states in the gap, which either side may hold.", "The moments are sizes, for each element's outermost atoms, however deep those lie. Each is within a sphere whose radius is about 0.4 of its atom's shortest bond, so a change in that bond at the face changes the value by that alone.", "The cut breaks 11.5 Sr–F (2.42 Å) bonds per nm², for the two new faces together.", "The slab's two sides differ, so its energy and stress are their means, and any pair of numbers is in the order of the terminations.", "The slab is bare and stoichiometric. A learned potential (PET-OMat) chose its cut and starting positions, from which r²SCAN+U relaxed it, with its middle held. A reconstruction may have been missed.", "The remaining notes are on the crystal's structure and ground state.", "The gap in r²SCAN+U may be too narrow, but a U on Mo or W can also open a gap in a crystal that is really a metal.", "r²SCAN+U can choose the wrong magnetic order, or give one to a crystal that really has none."], "caution": "Some of these results are doubtful; see the notes after them.", "structure": {"cell": {"a": 5.499, "c": 15.843}, "sites": [["Sr", "3a", 0, 0, 0], ["Mo", "3b", 0, 0, 0.5], ["F", "18f", 0.043, 0.3871, 0.2415]], "relaxed_in": "r²SCAN+U (U = 2.7 eV on Mo)", "starting_structure": "a guess, made by putting other elements into another crystal's structure, and relaxing or resizing it with learned potentials", "slab": {"atoms": 32, "thickness_A": 21.1, "surface_cell": {"a": 5.5, "b": 5.5, "gamma": 120.0}}}, "values": {"mean_surface_energy_J_per_m2": 0.56, "ionisation_energy_eV": [7.79, 6.02], "electron_affinity_eV": [5.87, 4.1], "ionisation_energy_hse06_eV": [7.87, 6.07], "electron_affinity_hse06_eV": [5.58, 3.77], "filled_surface_states_above_valence_top_eV": 0.24, "mean_tensile_surface_stress_averaged_over_directions_N_per_m": -0.9, "outer_atoms_move_out_from_slab_middle_A": [{"F": {"least": -0.36, "greatest": -0.13}}, {"Sr": -2.04}], "moment_within_spheres_of_topmost_atoms_μB": [{"Mo": 0.5}, {"Mo": 1.67}], "their_moment_within_spheres_in_the_crystal_μB": [{"Mo": 1.12}, {"Mo": 1.12}]}, "ground_state": {"method": "r²SCAN+U", "program": "dft", "energy_above_hull_meV_per_atom": 14, "magnetic_order": "ferromagnetic", "kind_of_order_is_decided_in_this_method": false}, "notes_on_the_results": {"notes": ["Relaxing moves Sr atoms by up to 2.0 Å, so the values are of a face that has rearranged, and may no longer end as it was cut.", "In HSE06 the crystal and the slab may have their open shells in different states, so its band edges are less sure.", "In the slab's middle, the orbitals that have a U started from the crystal's own filling. Near its faces they went on from a thinner slab's, which had started from that too. The free atoms were slightly shaken. Some or all of the outer Mo ions ended in another filling than the crystal's. The outer ions' other fillings weren't searched, and one may lie lower.", "Another cut of this face, which the learned potential puts about as low or lower, wasn't calculated to the end or failed a check.", "The remaining notes are on the crystal's structure and ground state.", "The crystal lies 14 meV per atom above another structure of this formula, one built by analogy with a form of SrCrF₆, in space group P-1.", "The magnetic order is undecided, since the lowest states are too close to rank with confidence.", "The gap depends on the order: in r²SCAN+U and on the same k-points, another state, with opposed spins and no net moment, has a gap that is 0.08 eV wider."]}, "run_times": {"this_property": ["The learned potential PET-OMat, first guess at the structure, which DFT may not use (8 atoms): 11 s on 4 vCPUs (AMD EPYC).", "The learned potential PET-OMat, screening and relaxations of candidate slabs, 3 runs (at most 96 atoms): from 2.5 min (1 face) to 12 min (13 faces) on 16 vCPUs (AMD EPYC), summing to 17 min.", "r²SCAN+U relaxation in a fixed cell, 11 runs (spin-polarised): from 8 s (8 atoms, 96 k-points, 5 steps) to 6.4 min (48 atoms, 6 k-points, cell with vacuum, 14 steps) on 16 vCPUs, summing to 18 min.", "r²SCAN+U single point, 4 runs (8 atoms, spin-polarised): from 21 s (80 k-points) to 55 s (240 k-points) on 4 vCPUs (Intel Xeon), summing to 2.0 min.", "r²SCAN+U single point, 12 runs (spin-polarised): from 7 s (16 atoms, 72 k-points) to 3.4 min (40 atoms, 16 k-points, cell with vacuum) on 16 vCPUs, summing to 10 min.", "r²SCAN+U single point, 3 runs (spin-polarised, cell with vacuum): from 5.4 min (32 atoms, 16 k-points) to 70 min (40 atoms, 90 k-points) on 16 vCPUs (Intel Xeon), summing to 2.0 h.", "r²SCAN+U single point with band energies (32 atoms, 16 k-points, bands at 38 k-points, spin-polarised, cell with vacuum): 2.1 min on 16 vCPUs (Intel Xeon).", "r²SCAN+U single point with band energies (8 atoms, 4×4×4 k-mesh, bands at 1 k-point, spin-polarised): 12 s on 4 vCPUs (Intel Xeon).", "HSE06 single point with band energies (8 atoms, 4×4×4 k-mesh, bands at 1 k-point, spin-polarised): 27 s on 16 vCPUs (AMD EPYC).", "PBEsol+U single point, 2 runs (8 atoms, 25 k-points, spin-polarised): 7 s each on 4 vCPUs (AMD EPYC).", "PBEsol+U search for the lowest filling of the orbitals (8 atoms, 25 k-points, spin-polarised, light settings): 16 s on 4 vCPUs (AMD EPYC).", "HSE06 single point with band energies (8 atoms, 4×4×4 k-mesh, bands at 1 k-point, spin-polarised): 40 s on 16 vCPUs (AMD EPYC).", "HSE06 single point (24 atoms, 9 k-points, spin-polarised, cell with vacuum): 7.4 min on 16 vCPUs (AMD EPYC).", "Together these used 47 vCPU-hours.", "These runs were for 5 cuts of its faces together."]}}